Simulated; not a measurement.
{"formula": "C4H7ClN2Na2O4S", "space_group": "Imma", "property": "point defect", "of": {"defect": "N vacancy"}, "method": {"name": "HSE06 supercell at one k-point, with the atoms held where r²SCAN+rVV10 left them after a search in PBEsol, and corrected for its size", "program": "VASP 6.6.1, with our DFT code for the band gap and the permittivities, and pydefect 0.10.1 for the correction", "known_error": "Seven anion vacancies' levels were 0.5 eV from measured ones on average."}, "notes": ["Charges from +3 to −1 were calculated, in a supercell of 84 atoms whose images lie 10.0 Å apart. There, at one mean-value k-point, away from Γ, VASP relaxed eight defect structures with PBEsol, and then, with r²SCAN+rVV10, the best at each charge that the defect held. A relaxation stops, often at its first step in the second functional, once it is predicted to gain under 4 meV more in the first or 8 meV in the second, and that gain is counted. One that runs out of steps may have up to 50 meV left. The size correction (after Kumagai and Oba) uses a static permittivity of 3.9 to 5.4 by axis.", "Only the nearest neighbours are listed, so longer bonds may be left out.", "The remaining notes are on the crystal's structure and ground state.", "The gap in r²SCAN+rVV10 is typically 20 to 30% too narrow, by our tests."], "caution": "Some of these results are doubtful; see the notes after them.", "structure": {"cell": {"a": 6.419, "b": 16.696, "c": 8.745}, "sites": [["Na", "8g", 0.25, 0.0061, 0.25], ["C", "4e", 0, 0.25, 0.0371], ["C", "4e", 0, 0.25, 0.3585], ["C", "8h", 0, 0.1773, 0.279], ["O", "8h", 0, 0.0812, 0.6475], ["O", "8h", 0, 0.1078, 0.3363], ["N", "8h", 0, 0.1816, 0.1198], ["H", "4e", 0, 0.25, 0.4821], ["H", "8h", 0, 0.0964, 0.539], ["H", "8h", 0, 0.1307, 0.7064], ["H", "8h", 0, 0.1284, 0.0616], ["S", "4e", 0, 0.25, 0.8459], ["Cl", "4a", 0, 0, 0]], "relaxed_in": "r²SCAN+rVV10", "starting_structure": "a measured one from the Crystallography Open Database"}, "values": {"host_band_gap_eV": 3.85, "stable_charges": [1, 0, -1], "transition_levels": [{"charges": "+1/0", "above_valence_band_eV": 1.31, "below_conduction_band_eV": 2.54}, {"charges": "0/-1", "above_valence_band_eV": 2.83, "below_conduction_band_eV": 1.02}]}, "ground_state": {"method": "r²SCAN+rVV10", "program": "our DFT code", "energy_above_hull_meV_per_atom": 73, "magnetic_order": "none"}, "notes_on_the_results": {"notes": ["VASP then ran HSE06 on three of the defect's structures and on the perfect cell, with the atoms held. Those are the states that were stable in r²SCAN or might become so, and the hybrid hasn't tested any other charge. The valence-band top is the perfect cell's highest level, moved by r²SCAN's step from its k-point to the true top, and the gap of 3.8 eV is HSE06's by our DFT code.", "As the Fermi level rises through the gap, the defect's charge goes from +1 to 0, then −1. (+1/0) lies 1.31 eV above the valence-band top and 2.54 eV below the conduction-band bottom. (0/−1) lies 2.83 eV above the valence-band top and 1.02 eV below the conduction-band bottom.", "Counting from the valence-band top, the study from r²SCAN+rVV10's energies, in the same gap, has (+1/0) at 1.21 eV; (0/−1) at 2.77 eV.", "At a charge of +1, one H atom nearby moves 1.2 Å, into the empty site, and then has 1 C at 1.09 Å. At a charge of 0, with one unpaired electron and 81% of the atoms' spin on one C and one O, one H atom nearby moves 1.2 Å, into the empty site, and then has 1 C at 1.10 Å. At a charge of −1, one H atom nearby moves 1.3 Å, into the empty site, and then has 1 C at 1.10 Å.", "At a charge of +1, HSE06 leaves a force of 0.9 eV/Å, net of any in the perfect cell, on an atom, so that state might gain up to some tenths of an eV by relaxing.", "HSE06 often makes so wide a gap too narrow, by a few tenths of an eV or, in the widest, by over 2 eV, so levels may lie further from one edge or both than is given, and one just inside the true gap may be missed."]}, "run_times": {"this_property": ["Our DFT code, r²SCAN single point (42 atoms, 24 k-points): 13 s on 4 vCPUs (AMD EPYC).", "Our DFT code, r²SCAN single point (42 atoms, 96 k-points): 10 s on 16 vCPUs (AMD EPYC).", "Our DFT code, r²SCAN single point with band energies (42 atoms, 24 k-points, bands at 46 k-points): 16 s on 16 vCPUs (AMD EPYC).", "Our DFT code, r²SCAN single point with band energies (42 atoms, 24 k-points, bands at 4 k-points): 13 s on 4 vCPUs (AMD EPYC).", "Our DFT code, HSE06 single point (42 atoms, 16 k-points): 80 s on 16 vCPUs (AMD EPYC).", "Our DFT code, r²SCAN single point with band energies (42 atoms, 48 k-points, bands at 4 k-points): 7 s on 16 vCPUs (AMD EPYC).", "Our DFT code, r²SCAN DFPT Γ-point phonons, permittivity and Born charges with their ground state (42 atoms, 24 k-points, further k-points of its own for the field's response): 86 s on 16 vCPUs (AMD EPYC).", "pydefect, finite-size charge corrections, 11 runs: 2 to 3 s each on 4 vCPUs, summing to 27 s.", "Its runs, timed or not, include those on the perfect crystal, and the semilocal search for the defect's structures."]}}